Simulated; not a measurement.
{"formula": "Bi2Sn2Te2S3", "space_group": "P-3m1", "property": "relaxed structure and formation energy", "method": {"name": "r²SCAN+rVV10", "program": "dft", "known_error": "On layered crystals in our tests, it missed measured formation enthalpies by 0.08 eV per atom and volumes by 1.9% on average. Its competing phases and elements may have used any of our builds. Put on one zero, their energies agreed within 0.13 meV per atom in nine of ten, but about one magnetic run in fifty ended in another state."}, "notes": ["The values with spin–orbit coupling rest on a further run, with no atom moved. All the others leave it out. In our tests on four compounds of Pb, formation energies lay 0.12 eV per atom below measured enthalpies on average without the coupling, and 0.03 below with it.", "The hull is built from a list of measured and predicted phases of these elements, in the same method. Most of those were relaxed by a learned potential and then loosely by DFT, which in a few left the potential's cell as it was.", "Without spin–orbit coupling, which lowers free atoms of Tl, Pb, Bi and Po, the cohesive energy is too high.", "A label such as S1 counts that element's sites, in the structure's order.", "Our list of phases has no other structure of this formula, so none was compared.", "Its two gaps alone don't show whether spin–orbit coupling has inverted the bands.", "Without spin–orbit coupling, the gap in r²SCAN+rVV10 of a compound of Pb, Bi or Po can be far wider than the real one, as it is in PbTe and Bi₂Te₃.", "With spin–orbit coupling a gap in r²SCAN+rVV10 is usually too narrow, unless the bands are inverted, so it needn't be nearer the real one than the gap without."], "caution": "Some of these results are doubtful; see the notes after them.", "values": {"formation_energy_eV_per_atom": -0.375, "energy_above_hull_meV_per_atom": 45, "cohesive_energy_eV_per_atom": 3.29, "band_gap_eV": 0.22, "gap_is_direct": true, "least_direct_gap_eV": 0.22, "density_g_per_cm3": 6.53, "volume_Å3_per_atom": 28.44, "magnetic_order": "none", "formation_energy_with_spin_orbit_eV_per_atom": -0.323, "band_gap_with_spin_orbit_eV": 0.09, "least_direct_gap_with_spin_orbit_eV": 0.15, "dimensions_of_bonding": 2, "is_polar": false, "nearest_neighbours_Å": {"Sn–S": 2.9, "Bi–S": 3.01, "Bi–Te": 3.02}, "neighbours": {"Bi": "3 S at 3.01 Å and 3 Te at 3.02 Å", "Sn": "6 S (3 at 2.90 and 3 at 2.92 Å) [SnS₆ octahedron]", "Te": "3 Bi at 3.02 Å", "S1": "6 Sn at 2.92 Å", "S2": "3 Sn at 2.90 Å and 3 Bi at 3.01 Å"}, "lowest_mixture_of_other_formulas": [{"formula": "Bi2Te2S", "space_group": "R-3m", "share_of_atoms": 0.556, "formation_energy_eV_per_atom": -0.339, "structure_is_from": "the Materials Project"}, {"formula": "SnS", "space_group": "Pnma", "share_of_atoms": 0.444, "formation_energy_eV_per_atom": -0.522, "structure_is_from": "the Materials Project"}], "energy_above_that_mixture_meV_per_atom": 45}, "structure": {"cell": {"a": 4.193, "c": 16.81}, "sites": [["Bi", "2c", 0, 0, 0.2983], ["Sn", "2d", "1/3", "2/3", 0.0969], ["Te", "2d", "1/3", "2/3", 0.4055], ["S", "1a", 0, 0, 0], ["S", "2d", "1/3", "2/3", 0.8081]], "relaxed_in": "r²SCAN+rVV10", "before_relaxation": {"source": "a calculated one, made by putting other elements into a structure from the Materials Project or the Crystallography Open Database and relaxing it with the learned potential PET-OMat", "space_group": "P-3m1", "cell": {"a": 4.233, "c": 17.999}, "sites": [["Bi", "2c", 0, 0, 0.2803], ["Sn", "2d", "1/3", "2/3", 0.0914], ["Te", "2d", "1/3", "2/3", 0.3803], ["S", "1a", 0, 0, 0], ["S", "2d", "1/3", "2/3", 0.8196]]}}, "notes_on_the_results": {"notes": ["DFT reaches this structure both by itself and after a learned potential has taken the relaxation's first steps. No distortion of lower symmetry was looked for, except any that an order of spins or orbitals brings, so the crystal may be unstable against one.", "With a gap as narrow as this crystal's, r²SCAN+rVV10 can put the wrong valley lowest, as it does in Ge.", "The crystal's relaxation moved far from the starting structure.", "Through its 3 Te and 3 S, Bi shares edges with 6 Bi and 3 Sn, and corners with 3 Sn. Through its 6 S, Sn shares edges with 3 Bi and 9 Sn, and corners with 3 Bi and 3 Sn (Sn–S–Sn 180°).", "The strongest bonds, judged by their lengths, form layers, and the shortest contact between those is Te–Te at 3.99 Å.", "The formation energy is relative to rhombohedral Bi, grey Sn, trigonal Te and orthorhombic S₈.", "No moments survive from a start with parallel spins.", "The band gap is direct, at Γ."]}, "run_times": {"relaxation_and_ground_state": ["r²SCAN+rVV10 single point, 5 runs (9 atoms): from 7 s (72 k-points, light settings) to 15 s (36 k-points, spin-polarised) on 4 vCPUs (AMD EPYC), summing to 54 s.", "r²SCAN+rVV10 relaxation, 2 runs (9 atoms): 10 s (98 k-points, 7 steps) and 10 s (225 k-points, 5 steps) on 16 vCPUs (AMD EPYC).", "r²SCAN+rVV10 relaxation, 2 runs (9 atoms, 36 k-points): 15 s (4 steps) and 20 s (6 steps) on 4 vCPUs (AMD EPYC).", "r²SCAN+rVV10 single point with band energies (9 atoms, 144 k-points, bands at 95 k-points): 10 s on 16 vCPUs (AMD EPYC).", "r²SCAN+rVV10 single point with band energies, 2 runs (9 atoms, 144 k-points, bands at 4 k-points): 9 to 13 s each on 4 vCPUs (AMD EPYC).", "r²SCAN+rVV10+SOC single point with band energies, 2 runs (9 atoms, 72 k-points): 10 s (with a search for the band edges over many further k-points) and 12 s (bands at 9 k-points) on 16 vCPUs (AMD EPYC).", "Together these used 21 vCPU-minutes."]}}